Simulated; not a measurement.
{"formula": "K2CdFeCl6", "space_group": "P-1", "property": "electric field gradients and quadrupole couplings", "method": {"name": "r²SCAN+U+rVV10 (U = 2.5 eV on Fe)", "program": "dft", "known_error": "In our tests on 74 crystals, none a known magnet or with a U, 83 quadrupole couplings lay typically 10% from the measured ones, but small ones can be far off, and in four salts with nearly degenerate d orbitals Fe's Mössbauer splittings were mostly 1.6 to 3 times too large."}, "notes": ["The gradients are for atoms at rest. Vzz is the tensor's principal value of largest size. A coupling is the size of eQVzz/h, for the isotope's tabulated quadrupole moment Q (Stone, IAEA, INDC(NDS)-0833, 2021). A site's number counts its element's sites in the structure's order.", "The gradients are those of the magnetic state, whose order, uneven filling of the orbitals or slight distortion can give a site a gradient or an asymmetry that the structure's symmetry forbids. Where it makes a site's atoms differ, the largest is given. An NQR line leaves out the hyperfine field of that order, which would split it.", "The remaining notes are on the crystal's structure and ground state.", "In our tests on five chlorides and bromides, the gap in r²SCAN with a U was up to 1.5 eV too narrow.", "r²SCAN+U+rVV10 can choose the wrong magnetic order, or give one to a crystal that really has none.", "With a U, an order of the d orbitals can distort a crystal far more than it really does."], "caution": "The crystal's structure or ground state is in some doubt; see the notes after the results.", "structure": {"cell": {"a": 6.899, "b": 6.961, "c": 7.107, "alpha": 119.03, "beta": 118.76, "gamma": 90.39}, "sites": [["K", "2i", 0.2505, 0.7467, 0.5016], ["Cd", "1a", 0, 0, 0], ["Fe", "1e", 0.5, 0.5, 0], ["Cl", "2i", 0.1944, 0.3203, 0.9947], ["Cl", "2i", 0.2528, 0.2632, 0.5084], ["Cl", "2i", 0.3216, 0.8112, 0.0088]], "relaxed_in": "r²SCAN+U+rVV10 (U = 2.5 eV on Fe)", "starting_structure": "a calculated one from the Alexandria database"}, "values": {"sites": {"K": {"Vzz_1e21_V_per_m2": -1.2, "asymmetry": 0.17, "isotope": "39K", "quadrupole_coupling_size_MHz": 1.75, "highest_NQR_line_MHz": 0.877}, "Cd": {"Vzz_1e21_V_per_m2": -2.62, "asymmetry": 0.2}, "Fe": {"Vzz_1e21_V_per_m2": 18.3, "asymmetry": 0.11}, "Cl1": {"Vzz_1e21_V_per_m2": 11.0, "asymmetry": 0.01, "Vzz_axis": "at 14° to its shortest bond (to Fe)", "isotope": "35Cl", "quadrupole_coupling_size_MHz": 21.6, "highest_NQR_line_MHz": 10.8}, "Cl2": {"Vzz_1e21_V_per_m2": 10.5, "asymmetry": 0.08, "Vzz_axis": "along its bonds to Cd and Fe", "isotope": "35Cl", "quadrupole_coupling_size_MHz": 20.7, "highest_NQR_line_MHz": 10.3}, "Cl3": {"Vzz_1e21_V_per_m2": 11.2, "asymmetry": 0.07, "Vzz_axis": "towards a neighbouring Cd", "isotope": "35Cl", "quadrupole_coupling_size_MHz": 22.1, "highest_NQR_line_MHz": 11.1}}}, "ground_state": {"method": "r²SCAN+U+rVV10", "program": "dft", "energy_above_hull_meV_per_atom": 33, "magnetic_order": "antiferromagnetic"}, "notes_on_the_results": {"notes": ["By Löwdin's projections, Cl1's p orbital along the axis of Vzz holds 1.81 electrons, and the two across it 1.95 each on average; Cl2's p orbital along the axis of Vzz holds 1.82 electrons, and the two across it 1.95 each on average; Cl3's p orbital along the axis of Vzz holds 1.81 electrons, and the two across it 1.95 each on average. These counts move charge from anions to cations, so they compare only between sites with like neighbours, and to about 0.03 electron. In our tests an imbalance of under 0.2 electron followed the gradient poorly.", "The remaining notes are on the crystal's structure and ground state.", "The crystal's relaxation began in space group R-3 with 10 atoms in the primitive cell, and didn't keep that symmetry.", "The electrons with a U may settle in several states, and this is the lowest that a search found in this cell."]}, "run_times": {"this_property": ["r²SCAN+U+rVV10 single point with electric field gradients (20 atoms, 90 k-points, spin-polarised): 52 s on 16 vCPUs (Intel Xeon).", "r²SCAN+U+rVV10 single point (20 atoms, 90 k-points, spin-polarised): 30 s on 16 vCPUs (AMD EPYC).", "Together these used 22 vCPU-minutes."]}}